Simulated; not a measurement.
{"material": "amorphous SiO₂/largely crystalline HfO₂ with an oxide layer of 75% In and 25% V", "family": "dipole layers between amorphous silica and largely crystalline hafnia", "design": {"dopant": "In", "codopant": "V", "share": 25}, "added_cations_1e14_per_cm2": {"In": 5.44, "V": 1.81}, "method": "Learned potentials made this structure. NEP89 quenched the two films, and PET-MAD relaxed them, and then, with every mass set to 25 u, melted the middle of the stack at 5000 K, held it at 3200 K for 4.5 ps, cooled it to 1400 K in 9 ps and then to 100 K, and relaxed it. r²SCAN at 500 eV (PAW, Γ point, dipole correction) then relaxed it for up to 12 steps, towards 0.12 eV/Å. Atoms tagged 0 stayed where the potentials put them, and those tagged 2 moved as one body. The undoped stacks' and crystalline oxides' values were calculated beforehand in the DFT code, with the same PAW files. A threshold shift is the vacuum step of a blank, which is the same stack with a layer of HfO₂, less this stack's.", "check_against_measurements": "This method missed its check: for six elements, differences between mean shifts were 0.32 V off, where 0.25 was allowed and predicting no change gives 0.44. That supports a large change's direction, and not its size. The other quantities are unchecked. No measured shift was compared for In. No measured shift was compared for V.", "limits": "There is no silicon channel, gate metal or fixed charge, and the layer was put at the interface by hand. The potentials have no explicit long-range electrostatics. PET-MAD's energies favour large dipoles more than r²SCAN's do, so it probably exaggerates differences between layers. The slab's free faces can set its gap. The melt's height is fixed by an assumed volume for each oxide, which the added thickness mostly repeats.", "note": "This is one small glass. Its step scatters from glass to glass by 0.6 to 1.2 V, depending on the layer, so only the mean of many is a prediction. A state's shares are as the DFT code divides it among the atoms, and another division would give other shares.", "zero_of_the_shifts": "The blank only adds HfO₂ to HfO₂, which should shift nothing, yet its vacuum step lies 0.26 ± 0.05 V from that of the stack with no layer, for an unknown cause. So the zero of these shifts is unsure by about that much, and those from the blank were mostly more negative than the measured ones. This layer's mean shift is negative from the blank and positive from the stack with no layer, so the calculation doesn't show which way it moves a threshold.", "threshold_shift_of_all_cells_V": {"mean": -0.093, "standard_error": 0.066, "cells": 123, "mean_from_the_stack_with_no_layer": 0.174}, "r2SCAN": {"vacuum_step_hafnia_less_silica_eV": -1.901, "slab_gap_eV": 2.012, "highest_filled_state_shares": {"O": 0.94, "Si": 0.01, "Hf": 0.0, "In": 0.03, "V": 0.01}, "lowest_empty_state_shares": {"O": 0.27, "Si": 0.0, "Hf": 0.02, "In": 0.02, "V": 0.69}, "threshold_shift_V": 0.309, "largest_force_left_eV_per_angstrom": 0.114, "dopants": {"In": {"effective_coordination_number": 4.56, "oxygen_bond_angstrom": 2.112, "share_of_its_oxygens_on_Si": 0.19, "share_of_its_oxygens_on_Hf": 0.57}, "V": {"effective_coordination_number": 4.68, "oxygen_bond_angstrom": 1.782, "share_of_its_oxygens_on_Si": 0.1, "share_of_its_oxygens_on_Hf": 0.5}}, "Si_O_Si_bridges": 45, "oxygens_on_one_Si": 6, "O_O_bonds": 0}, "structure_from_the_learned_potentials": {"cell_angstrom": [10.5, 10.5, 29.0], "elements": "O O O Si O Si O Si O O O Si Si O Si O Si O O Si O O O Si Si O O O Si Si O Si O Si O Si O Si O Si O O Si O Si O O O O Si O O O O O O O O O O Si O Si O Si O O O O O Si O O O O O Hf O Hf Hf Hf Hf O O O O Hf O O Hf O O Hf O O Hf O O Hf O O O Hf O O O O Hf O Hf Hf O O O Hf O Hf O Hf O Hf O O Hf O O O O O O O O O O Hf Hf O Hf O Hf O O Hf O O O In In In O V O O In O O In O O O V In O O O O", "tags": "0001011001011100000101101101110001101010100110110100101011000011010100011111211122112121222222122211211121212212221112121112222121121121221221121111111111111111111111", "positions_angstrom": [[5.747, 2.725, 7.501], [1.735, 3.892, 5.532], [0.318, 4.396, 7.678], [6.542, 2.744, 8.909], [6.294, 5.914, 7.361], [5.195, 3.526, 11.537], [1.826, 4.153, 10.048], [0.259, 4.372, 6.051], [9.318, 0.576, 5.27], [7.697, 4.747, 11.624], [5.131, 6.697, 5.265], [9.713, 9.304, 11.079], [0.662, 4.988, 9.196], [1.362, 1.971, 11.535], [8.843, 1.992, 5.93], [10.344, 5.91, 5.648], [7.461, 5.685, 8.463], [9.013, 8.357, 5.91], [1.593, 8.544, 7.634], [6.817, 10.341, 10.252], [6.5, 4.325, 5.31], [5.735, 9.267, 9.606], [7.073, 10.378, 19.081], [5.953, 2.95, 5.912], [1.527, 8.122, 9.195], [6.783, 7.197, 12.291], [3.918, 0.04, 8.497], [9.889, 4.863, 10.202], [9.271, 4.504, 11.676], [4.3, 8.986, 8.863], [9.634, 3.344, 5.441], [9.035, 6.769, 6.112], [1.346, 0.962, 8.303], [2.144, 3.403, 11.451], [6.14, 2.732, 12.587], [6.416, 5.857, 5.731], [9.793, 8.091, 12.088], [2.049, 9.017, 6.152], [7.025, 1.216, 9.324], [10.226, 0.905, 8.334], [6.97, 6.428, 9.796], [4.352, 7.884, 7.604], [3.193, 3.701, 6.26], [1.159, 6.532, 9.202], [6.642, 5.968, 11.331], [0.735, 9.336, 5.294], [3.044, 8.406, 9.767], [5.24, 5.15, 11.589], [9.304, 1.963, 7.5], [6.276, 1.184, 13.116], [8.743, 6.346, 7.685], [9.842, 10.011, 7.607], [9.51, 2.9, 11.968], [4.4, 3.028, 5.347], [8.264, 9.578, 10.353], [3.531, 5.275, 6.741], [5.456, 3.094, 10.021], [3.664, 3.073, 11.78], [7.236, 1.981, 5.595], [2.794, 10.474, 6.259], [9.833, 9.723, 6.007], [7.792, 6.409, 5.157], [10.284, 1.626, 11.32], [9.851, 1.415, 9.8], [3.943, 6.858, 6.367], [0.41, 9.016, 9.976], [7.516, 4.09, 8.78], [9.776, 5.485, 12.877], [2.828, 7.73, 5.554], [3.059, 2.506, 7.382], [2.815, 0.906, 7.612], [6.332, 0.266, 11.757], [0.485, 3.104, 18.05], [2.245, 2.9, 20.235], [5.697, 5.386, 20.101], [9.44, 0.626, 19.335], [0.421, 5.648, 23.413], [9.603, 7.5, 17.585], [7.64, 1.652, 19.724], [8.923, 9.386, 18.391], [2.172, 8.312, 22.308], [7.42, 5.648, 23.413], [2.781, 2.844, 15.783], [7.409, 2.926, 18.201], [7.421, 6.9, 21.829], [2.65, 10.148, 16.523], [9.17, 8.311, 22.311], [3.814, 5.07, 18.392], [7.418, 4.176, 22.025], [5.667, 3.061, 22.315], [0.419, 9.427, 22.025], [9.168, 4.5, 23.84], [7.421, 0.396, 23.419], [7.418, 1.65, 21.837], [1.922, 0.666, 19.024], [0.42, 0.395, 23.419], [5.675, 9.749, 23.84], [2.17, 4.498, 23.842], [0.195, 7.058, 19.574], [2.123, 7.878, 13.699], [7.423, 9.429, 22.022], [5.657, 2.594, 20.151], [4.043, 6.694, 19.672], [4.019, 7.917, 18.059], [5.665, 1.692, 23.791], [5.039, 0.989, 14.122], [2.168, 6.94, 23.78], [2.35, 9.24, 18.322], [5.67, 6.943, 23.783], [3.919, 5.648, 23.411], [1.54, 9.275, 14.906], [3.916, 4.175, 22.023], [9.168, 9.747, 23.843], [9.172, 1.69, 23.791], [3.902, 1.061, 15.738], [8.92, 8.167, 20.169], [7.319, 6.674, 19.7], [2.167, 1.688, 23.794], [0.49, 1.918, 19.659], [5.667, 4.502, 23.837], [3.729, 1.592, 19.651], [4.272, 2.458, 17.924], [7.668, 0.879, 13.98], [2.168, 3.058, 22.318], [0.42, 6.9, 21.828], [3.92, 6.901, 21.827], [2.172, 9.746, 23.838], [7.223, 8.056, 18.072], [9.172, 6.941, 23.785], [9.203, 2.953, 20.223], [4.125, 10.178, 19.301], [0.42, 1.648, 21.836], [2.248, 7.732, 20.069], [9.396, 5.227, 16.433], [9.168, 3.06, 22.317], [5.577, 9.317, 18.185], [3.917, 1.649, 21.836], [5.673, 8.312, 22.309], [5.643, 7.976, 20.152], [3.922, 0.395, 23.418], [3.924, 9.428, 22.024], [6.896, 5.462, 17.922], [5.604, 4.001, 18.589], [0.42, 4.175, 22.026], [1.481, 8.036, 16.646], [0.435, 9.008, 18.878], [7.835, 6.637, 16.487], [2.201, 4.189, 17.339], [9.163, 4.172, 18.179], [2.29, 0.588, 14.283], [9.059, 0.581, 15.057], [1.625, 4.127, 12.859], [10.019, 1.99, 15.037], [1.397, 2.491, 14.286], [5.292, 10.494, 16.695], [7.402, 7.848, 15.029], [8.471, 7.38, 13.409], [10.133, 9.862, 14.559], [1.473, 5.388, 15.657], [10.251, 7.213, 14.939], [0.366, 6.616, 16.428], [1.159, 6.108, 13.566], [8.722, 0.061, 16.652], [9.11, 5.672, 19.66], [1.035, 5.862, 18.21], [10.033, 0.178, 11.963]]}, "structure_after_r2SCAN": {"cell_angstrom": [10.5, 10.5, 29.0], "elements": "O O O Si O Si O Si O O O Si Si O Si O Si O O Si O O O Si Si O O O Si Si O Si O Si O Si O Si O Si O O Si O Si O O O O Si O O O O O O O O O O Si O Si O Si O O O O O Si O O O O O Hf O Hf Hf Hf Hf O O O O Hf O O Hf O O Hf O O Hf O O Hf O O O Hf O O O O Hf O Hf Hf O O O Hf O Hf O Hf O Hf O O Hf O O O O O O O O O O Hf Hf O Hf O Hf O O Hf O O O In In In O V O O In O O In O O O V In O O O O", "tags": "0001011001011100000101101101110001101010100110110100101011000011010100011111211122112121222222122211211121212212221112121112222121121121221221121111111111111111111111", "positions_angstrom": [[5.747, 2.725, 7.501], [1.735, 3.892, 5.532], [0.318, 4.396, 7.678], [6.546, 2.741, 8.903], [6.294, 5.914, 7.361], [5.152, 3.502, 11.514], [1.797, 4.114, 10.011], [0.259, 4.372, 6.051], [9.318, 0.576, 5.27], [7.646, 4.694, 11.571], [5.131, 6.697, 5.265], [9.68, 9.279, 11.047], [0.645, 4.983, 9.189], [1.327, 1.93, 11.529], [8.843, 1.992, 5.93], [10.344, 5.91, 5.648], [7.461, 5.685, 8.463], [9.013, 8.357, 5.91], [1.593, 8.544, 7.634], [6.785, 10.339, 10.227], [6.5, 4.325, 5.31], [5.729, 9.252, 9.576], [6.749, 10.279, 18.985], [5.953, 2.95, 5.912], [1.52, 8.116, 9.191], [6.729, 7.162, 12.262], [3.918, 0.04, 8.497], [9.869, 4.846, 10.191], [9.222, 4.471, 11.647], [4.288, 8.981, 8.854], [9.634, 3.344, 5.441], [9.035, 6.769, 6.112], [1.346, 0.962, 8.303], [2.106, 3.373, 11.415], [6.064, 2.713, 12.596], [6.416, 5.857, 5.731], [9.739, 8.047, 12.032], [2.049, 9.017, 6.152], [7.026, 1.211, 9.308], [10.226, 0.905, 8.334], [6.952, 6.422, 9.787], [4.352, 7.884, 7.604], [3.193, 3.701, 6.26], [1.149, 6.525, 9.21], [6.603, 5.932, 11.303], [0.735, 9.336, 5.294], [3.035, 8.402, 9.764], [5.2, 5.124, 11.56], [9.304, 1.963, 7.5], [6.119, 1.145, 13.083], [8.743, 6.346, 7.685], [9.842, 10.011, 7.607], [9.479, 2.868, 11.949], [4.4, 3.028, 5.347], [8.233, 9.583, 10.339], [3.531, 5.275, 6.741], [5.449, 3.072, 10.009], [3.622, 3.04, 11.727], [7.236, 1.981, 5.595], [2.794, 10.474, 6.259], [9.833, 9.723, 6.007], [7.792, 6.409, 5.157], [10.247, 1.59, 11.304], [9.826, 1.402, 9.789], [3.943, 6.858, 6.367], [0.395, 9.011, 9.963], [7.516, 4.09, 8.78], [9.696, 5.44, 12.856], [2.828, 7.73, 5.554], [3.059, 2.506, 7.382], [2.815, 0.906, 7.612], [6.238, 0.262, 11.709], [0.137, 2.993, 17.913], [1.895, 2.803, 20.108], [5.375, 5.277, 19.963], [9.095, 0.516, 19.306], [0.072, 5.529, 23.286], [9.311, 7.423, 17.481], [7.301, 1.559, 19.606], [8.612, 9.305, 18.309], [1.823, 8.193, 22.182], [7.071, 5.53, 23.286], [2.514, 2.74, 15.674], [7.079, 2.829, 18.068], [7.073, 6.782, 21.703], [2.447, 10.031, 16.442], [8.821, 8.193, 22.185], [3.483, 4.965, 18.268], [7.07, 4.058, 21.899], [5.319, 2.942, 22.188], [0.071, 9.308, 21.899], [8.82, 4.382, 23.714], [7.073, 0.277, 23.292], [7.069, 1.531, 21.711], [1.592, 0.589, 18.875], [0.072, 0.276, 23.293], [5.326, 9.63, 23.714], [1.822, 4.38, 23.716], [-0.135, 6.963, 19.451], [2.057, 7.774, 13.696], [7.074, 9.31, 21.895], [5.312, 2.502, 20.02], [3.704, 6.59, 19.542], [3.711, 7.819, 17.954], [5.316, 1.574, 23.665], [4.841, 0.96, 14.038], [1.82, 6.822, 23.654], [2.029, 9.151, 18.229], [5.321, 6.825, 23.656], [3.57, 5.529, 23.284], [1.334, 9.144, 14.849], [3.568, 4.056, 21.896], [8.819, 9.628, 23.717], [8.823, 1.572, 23.665], [3.673, 0.973, 15.659], [8.578, 8.055, 20.053], [6.985, 6.576, 19.577], [1.819, 1.57, 23.667], [0.15, 1.813, 19.528], [5.319, 4.384, 23.71], [3.392, 1.5, 19.524], [3.954, 2.354, 17.788], [7.482, 0.811, 13.964], [1.819, 2.939, 22.191], [0.071, 6.781, 21.701], [3.572, 6.782, 21.701], [1.824, 9.627, 23.712], [6.91, 7.966, 17.953], [8.824, 6.823, 23.658], [8.863, 2.865, 20.092], [3.801, 10.098, 19.195], [0.071, 1.529, 21.709], [1.919, 7.626, 19.949], [9.119, 5.194, 16.303], [8.819, 2.941, 22.19], [5.257, 9.226, 18.084], [3.568, 1.53, 21.709], [5.324, 8.193, 22.182], [5.308, 7.868, 20.032], [3.574, 0.277, 23.292], [3.576, 9.309, 21.898], [6.56, 5.378, 17.763], [5.28, 3.907, 18.45], [0.071, 4.056, 21.899], [1.2, 7.962, 16.611], [0.109, 8.934, 18.809], [7.52, 6.577, 16.374], [1.879, 4.06, 17.225], [8.831, 4.078, 18.027], [2.081, 0.445, 14.199], [8.877, 0.526, 15.012], [1.563, 4.079, 12.808], [9.848, 1.922, 14.947], [1.218, 2.342, 14.117], [5.081, 10.433, 16.607], [7.266, 7.881, 14.949], [8.404, 7.392, 13.376], [9.919, 9.795, 14.5], [1.219, 5.322, 15.602], [10.116, 7.206, 14.84], [0.074, 6.53, 16.354], [1.08, 6.022, 13.534], [8.542, 0.049, 16.618], [8.767, 5.577, 19.503], [0.718, 5.752, 18.116], [9.994, 0.146, 11.945]]}, "run_times": ["melt and quench of 2 cells with the learned potential PET-MAD, 64 runs (166 atoms): 2,128 to 5,548 s each on 4 vCPUs (AMD EPYC, Intel Xeon).", "r²SCAN relaxation, 127 runs (166 atoms): 118 to 1,987 s each on 16 vCPUs (AMD EPYC, Intel Xeon).", "HSE06 single point, 4 runs (166 atoms): 522 to 996 s each on 16 vCPUs (AMD EPYC, Intel Xeon)."]}